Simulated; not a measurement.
{"formula": "MnZrSe4", "space_group": "C2/m", "property": "magnetocrystalline anisotropy and orbital moments", "method": {"name": "r²SCAN with spin–orbit coupling, in the projected form, by second variation, summed by tetrahedra", "program": "dft", "known_error": "On 20 ferromagnetic metals in our tests, given their measured structures and orders, it had the measured easy direction for 16 and the anisotropy constant within a factor of two for 10, but another order can reverse its sign. r²SCAN has no unique form for spins that can tilt. On 60 random magnets with small cells, in the DFT code but with smearing, older PAW data and coarser k-meshes, the spin–orbit part in its multicollinear form, which we trust less, differed from the projected form's by a median of 21%, and had the other sign for 6. In the projected form, second variation came within 10% of self-consistent runs for 56 of the 58 of those that had both."}, "notes": ["The anisotropy is for 0 K, and includes the dipolar energy. We haven't tested the orbital moments against measurements.", "An element's sites are numbered as they come in the structure.", "The remaining notes are on the crystal's structure and ground state.", "Without a U, r²SCAN+rVV10 can turn an insulating sulfide or selenide with moments into a metal, as r²SCAN did GaV₄S₈ in our tests, though most such metals had no gap in HSE06 either.", "r²SCAN+rVV10 can give a metal moments that are too large, or that the real one lacks, and can choose the wrong order."], "caution": "Some of these results are doubtful; see the notes after them.", "values": {"anisotropy_constant_MJ_per_m3": 0.038, "anisotropy_energy_meV_per_magnetic_atom": 0.033, "easy_axis": "b", "hard_axis": "[104]", "direction_is_clear_of_the_k_point_error": false, "spin_magnetisation_T": 0.25, "orbital_moments_μB": {"spins along b": {"Mn": 0.035, "Zr": 0.005, "Se1": 0.011, "Se2": 0.015}, "spins along [1 0 −0.28]": {"Mn": 0.036, "Zr": 0.003, "Se1": 0.011, "Se2": 0.012}}}, "structure": {"cell": {"a": 13.603, "b": 3.686, "c": 6.288, "beta": 116.79}, "sites": [["Mn", "2a", 0, 0, 0], ["Zr", "2d", 0, 0.5, 0.5], ["Se", "4i", 0.1274, 0, 0.4416], ["Se", "4i", 0.3776, 0, 0.0262]], "relaxed_in": "r²SCAN+rVV10", "starting_structure": "a calculated one from the Alexandria database"}, "ground_state": {"method": "r²SCAN+rVV10", "program": "dft", "energy_above_hull_meV_per_atom": 81, "magnetic_order": "ferromagnetic"}, "notes_on_the_results": {"notes": ["Spin–orbit coupling is added to the collinear state by second variation. In r²SCAN the spin moments within atomic spheres are Mn 3.36, Se1 −0.05, Se2 −0.12 μB.", "The easiest direction comes out as b. Spins along [1 0 −0.28] cost 0.033 meV per magnetic atom more, and along [104], the hardest, 0.652. The barrier between the first two is K = 0.038 MJ/m³, to within about 0.054 from the k-points and how they are summed. K is too near its error, so which direction is easier isn't settled.", "In meV per magnetic atom, the energy along [1 0 −0.28] less that along b is made of −0.0030 from spin–orbit coupling in second variation with smearing, +0.0064 from removing the smearing and +0.0298 from the dipolar fields between the atoms (without a sample's shape). Half the change in each element's spin–orbit energy is Mn −0.0438, Zr −0.0012, Se +0.0620. That splits what two elements cause together equally between them, and would add up to the first part if second order were exact. Here the shares add up to +0.0169, which is far from it, so they are at best a rough guide to which element causes the anisotropy.", "Orbital moments are means over a site's atoms, projected on orthogonalised (Löwdin) atomic orbitals, in second variation, and positive where parallel to the atom's spin.", "The anisotropy field 2|K|/M would be 0.376 T and the hardness 0.86, but no field, magnetic hardness or energy product is given as a value, since K's sign isn't settled.", "The elements' parts nearly cancel, so second variation may be far off a self-consistent result.", "The dipolar part is summed over the spin density of the run without spin–orbit coupling. It leaves out each atom's field on itself, taking an atom to be all the points that lie nearest to it. With touching spheres as the atoms, it would be +0.029 meV per magnetic atom, in place of +0.030.", "In its projected form, r²SCAN sees the spin density only along the direction that is being tested, so a tilt of the spins away from that direction has no exchange field.", "The finest k-mesh has 2,400 points. The directions' energies are summed on it by tetrahedra, which have no smearing but converge more slowly with the k-mesh. The density, the spin and orbital moments and the elements' shares have a Gaussian smearing of 0.1 eV. The PAW data and the cutoff, of 528 eV, are the defaults of the DFT code."]}, "run_times": {"this_property": ["r²SCAN single point (6 atoms, 300 k-points, spin-polarised): 25 s on 4 vCPUs (Intel Xeon).", "NumPy and SciPy, dipolar sum over the spin density: 3 s on 4 vCPUs (Intel Xeon).", "r²SCAN single point with force-theorem magnetic anisotropy, continued from the converged state (6 atoms, 300 k-points, 2,400-point k-mesh for the non-self-consistent bands, spin-polarised): 4.6 min on 4 vCPUs (Intel Xeon).", "Together these used 20 vCPU-minutes."]}}